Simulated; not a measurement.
{"formula": "Li7FeO5F", "space_group": "P1", "property": "relaxed structure and formation energy", "method": {"name": "r²SCAN+U (U = 2.5 eV on Fe)", "program": "dft", "known_error": "On oxides and halides with a U in our tests, it missed measured formation enthalpies by 0.03 eV per atom and volumes by 1% on average. Its competing phases and elements may have used any of our builds. Put on one zero, their energies agreed within 0.13 meV per atom in nine of ten, but about one magnetic run in fifty ended in another state."}, "notes": ["A learned potential took the relaxation's first steps, and DFT finished it. No distortion of lower symmetry was looked for, except any that an order of spins or orbitals brings, so the crystal may be unstable against one.", "The hull is built from a list of measured and predicted phases of these elements, in the same method. Most of those were relaxed by a learned potential and then loosely by DFT, which in a few left the potential's cell as it was.", "The energies of the metals with a U, and of O₂, F₂ and Cl₂, each have a shift that is fitted to measured formation enthalpies.", "In our tests on fluorides of Cr and Co, the method favoured the metal's higher valence by about 0.2 eV per metal atom, which bears on the energy above the hull.", "A label such as Li1 counts that element's sites, in the structure's order.", "The formation energy is relative to bcc Li, Fe's fitted energy, O₂'s fitted energy and F₂'s fitted energy.", "In our tests on oxides, the gap in r²SCAN with a U missed measured ones by 0.5 eV on average, and was about as often too wide as too narrow.", "r²SCAN+U can choose the wrong magnetic order, or give one to a crystal that really has none."], "caution": "Some of these results are doubtful; see the notes after them.", "structure": {"cell": {"a": 5.405, "b": 5.415, "c": 10.705, "alpha": 86.67, "beta": 86.72, "gamma": 61.58}, "sites": [["Li", "1a", 0, 0, 0], ["Li", "1a", -0.0126, 0.3184, 0.6628], ["Li", "1a", 0.0356, 0.9684, 0.5151], ["Li", "1a", 0.0673, 0.5905, 0.1508], ["Li", "1a", 0.2982, 0.9559, 0.7959], ["Li", "1a", 0.3285, 0.6193, 0.665], ["Li", "1a", 0.37, 0.9434, 0.164], ["Li", "1a", 0.6254, 0.3402, 0.1673], ["Li", "1a", 0.6442, 0.0593, 0.6525], ["Li", "1a", 0.6736, 0.6685, 0.4992], ["Li", "1a", 0.6985, 0.6385, 0.016], ["Li", "1a", 0.7212, 0.9033, 0.2924], ["Li", "1a", 0.9399, 0.7119, 0.7983], ["Li", "1a", 0.9607, 0.3091, 0.3011], ["Fe", "1a", 0.3519, 0.3269, 0.4213], ["Fe", "1a", 0.3605, 0.313, 0.9214], ["O", "1a", 0.0215, 0.3451, 0.4741], ["O", "1a", 0.0098, 0.9672, 0.6996], ["O", "1a", 0.0563, 0.636, 0.9685], ["O", "1a", 0.2899, 0.321, 0.7556], ["O", "1a", 0.3484, 0.2585, 0.2558], ["O", "1a", 0.3622, 0.6031, 0.4935], ["O", "1a", 0.3711, 0.9837, 0.9698], ["O", "1a", 0.6395, 0.3163, 0.9948], ["O", "1a", 0.6769, 0.0207, 0.4636], ["O", "1a", 0.716, 0.6207, 0.2015], ["F", "1a", 0.6481, 0.6905, 0.7016], ["F", "1a", 0.9969, 0.9811, 0.2]], "relaxed_in": "r²SCAN+U (U = 2.5 eV on Fe)", "before_relaxation": {"source": "a calculated one from the Materials Project", "space_group": "P1", "cell": {"a": 5.527, "b": 5.528, "c": 10.877, "alpha": 87.35, "beta": 87.54, "gamma": 61.5}, "sites": [["Li", "1a", 0, 0, 0], ["Li", "1a", 0.0033, 0.3077, 0.6648], ["Li", "1a", 0.038, 0.9614, 0.5164], ["Li", "1a", 0.0673, 0.5981, 0.1551], ["Li", "1a", 0.3144, 0.9475, 0.7991], ["Li", "1a", 0.3429, 0.6089, 0.668], ["Li", "1a", 0.3707, 0.9513, 0.166], ["Li", "1a", 0.6221, 0.3494, 0.1711], ["Li", "1a", 0.6567, 0.0495, 0.6577], ["Li", "1a", 0.677, 0.6596, 0.4999], ["Li", "1a", 0.6981, 0.6398, 0.0178], ["Li", "1a", 0.7228, 0.911, 0.296], ["Li", "1a", 0.9582, 0.7007, 0.7998], ["Li", "1a", 0.9655, 0.3143, 0.3016], ["Fe", "1a", 0.3536, 0.3198, 0.4267], ["Fe", "1a", 0.3614, 0.3104, 0.927], ["O", "1a", 0.0254, 0.3353, 0.4771], ["O", "1a", 0.0255, 0.9571, 0.7028], ["O", "1a", 0.0558, 0.633, 0.973], ["O", "1a", 0.3061, 0.3121, 0.7587], ["O", "1a", 0.3507, 0.2658, 0.2587], ["O", "1a", 0.3629, 0.6002, 0.4962], ["O", "1a", 0.368, 0.985, 0.9747], ["O", "1a", 0.6425, 0.315, 0.9987], ["O", "1a", 0.6756, 0.0139, 0.4697], ["O", "1a", 0.7174, 0.6278, 0.2042], ["F", "1a", 0.6643, 0.6799, 0.7067], ["F", "1a", 0.9984, 0.9883, 0.2063]]}}, "values": {"formation_energy_eV_per_atom": -2.059, "energy_above_hull_meV_per_atom": 68, "band_gap_eV": 0.9, "gap_is_direct": false, "least_direct_gap_eV": 1.02, "density_g_per_cm3": 2.46, "volume_Å3_per_atom": 9.82, "magnetic_order": "ferrimagnetic", "kind_of_order_is_decided_in_this_method": false, "net_moment_μB_per_formula_unit": 0.0, "dimensions_of_bonding": 3, "is_polar": true, "nearest_neighbours_Å": {"Fe–O": 1.75, "Li–O": 1.84, "Li–F": 1.94}, "neighbours": {"Li1 and Li5": "3 O at 1.89 to 1.98 Å and 1 F at 2.01 to 2.14 Å [LiO₃F, with angles of 89 to 140°]", "Li2, Li4, Li12, Li13 and Li14": "3 O at 1.86 to 2.11 Å and 1 F at 1.94 to 2.06 Å [LiO₃F, with angles of 87 to 140°]", "Li3 and Li11": "4 O at 1.93 to 2.03 Å [LiO₄, with angles of 99 to 126°]", "Li6, Li8 and Li10": "3 O at 1.84 to 1.94 Å and 1 F at 2.00 to 2.17 Å [LiO₃F, with angles of 94 to 127°]", "Li7 and Li9": "3 O at 1.89 to 2.08 Å and 1 F at 1.95 to 2.03 Å [LiO₃F, with angles of 98 to 127°]", "Fe1 and Fe2": "4 O at 1.75 to 1.83 Å [FeO₄, with angles of 99 to 132°]", "O1, O3, O7 and O9": "1 Fe at 1.80 to 1.81 Å and 4 Li at 1.88 to 2.08 Å", "O2 and O10": "6 Li at 1.86 to 1.99 Å", "O4 and O5": "1 Fe at 1.83 Å and 5 Li at 1.93 to 2.11 Å", "O6 and O8": "1 Fe at 1.75 Å and 3 Li at 1.84 to 1.94 Å", "F1 and F2": "6 Li at 1.94 to 2.17 Å"}, "shortest_distances_of_other_pairs_Å": {"Li–Li": 2.3, "Li–Fe": 2.58}, "lowest_mixture_of_other_formulas": [{"formula": "Li5FeO4", "space_group": "Pbca", "share_of_atoms": 0.357, "formation_energy_eV_per_atom": -2.015, "structure_is_from": "the Materials Project"}, {"formula": "Li3FeO4", "space_group": "P2/c", "share_of_atoms": 0.286, "formation_energy_eV_per_atom": -1.812, "structure_is_by_analogy": true}, {"formula": "Li2O", "space_group": "Fm-3m", "share_of_atoms": 0.214, "formation_energy_eV_per_atom": -2.031, "structure_is_from": "the Materials Project"}, {"formula": "LiF", "space_group": "Fm-3m", "share_of_atoms": 0.143, "formation_energy_eV_per_atom": -3.182, "structure_is_from": "the Materials Project"}], "energy_above_that_mixture_meV_per_atom": 68}, "notes_on_the_results": {"notes": ["The lowest orders that were compared lie within 1 meV per magnetic atom of each other, so in this method the crystal would order only below about 10 K, if at all, unless other pairs of spins couple more strongly.", "Through its 3 to 4 O and 0 to 1 F, each Li shares edges with 3 to 4 Li and 0 to 1 Fe, and corners with 7 to 11 Li (Li–O/F–Li 82 to 168°) and 0 to 3 Fe. Through its 4 O, each Fe shares edges with 2 Li, and corners with 12 Li.", "Another structure of this formula, one from the Materials Project in space group P1 too, lies 2 meV per atom below the crystal, which counts as a tie, and its volume is about 10% smaller.", "The magnetic order is undecided, since the lowest states are too close to rank with confidence. Its opposed Fe moments are equal, as in an antiferromagnet, and it counts as ferrimagnetic only because no symmetry relates their sites.", "Occupations of the d shells' natural orbitals, out of 1 for each spin, with U = 2.5 eV on Fe: Fe1, majority 1.00, 0.99 × 3, 0.68 and minority 0.36, 0.28, 0.26, 0.19, 0.17; Fe2, majority 1.00, 0.99 × 3, 0.68 and minority 0.35, 0.28, 0.26, 0.19, 0.17.", "The electrons with a U may settle in several states, and this is the lowest that a search found in this cell.", "The band gap runs from the top of the valence bands at Γ in the spin of the positive moments to the bottom of the conduction bands at the zone-boundary point k = (0, 0.5, 0.5) in the other. The least direct gap within one spin lies at the zone-boundary point k = (0.5, 0, 0.5). Here k is in the reciprocal axes of the conventional cell."]}, "run_times": {"relaxation_and_ground_state": ["The learned potential PET-OMat, first guess at the structure, which DFT may not use (28 atoms): 7 s on 4 vCPUs (Intel Xeon).", "r²SCAN+U single point, 33 runs: from 9 s (28 atoms, 24 k-points, spin-polarised, light settings) to 1.9 min (56 atoms, 84 k-points, spin-polarised) on 16 vCPUs, summing to 25 min.", "r²SCAN+U search for the lowest filling of the orbitals, 2 runs (28 atoms, 12 k-points, spin-polarised, light settings): 34 s to 2.5 min each on 4 vCPUs (Intel Xeon).", "r²SCAN+U relaxation (28 atoms, 96 k-points, spin-polarised, 7 steps): 1.7 min on 16 vCPUs (Intel Xeon).", "r²SCAN+U single point with band energies, 3 runs (28 atoms, 168 k-points, spin-polarised): from 63 s (bands at 15 k-points) to 2.0 min (bands at 82 k-points) on 16 vCPUs (Intel Xeon), summing to 4.6 min.", "Together these used 8.5 vCPU-hours."]}}